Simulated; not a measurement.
{"formula": "Ba2Zn2Al", "space_group": "C2/m", "property": "Bader charges", "method": {"name": "r²SCAN, with Bader's analysis of the density", "program": "our DFT code", "known_error": "In our tests on over 100 crystals, our DFT code's and VASP's mean charges of an element differed by 0.01 e in the median, and by about 0.3 e at most, in perchlorates, where our DFT code's match a calculation with all the electrons."}, "notes": ["Sites are numbered by element in the order of the structure's list, and are given only where an element's atoms differ by 0.05 e or more.", "A Bader charge is not an oxidation state: in a salt it's usually smaller, and in an alloy it also counts how the atoms share the space.", "Our own script averages the atoms' charges, and gives any maximum of the density on a bond between two like atoms of a non-metal or metalloid to those atoms.", "Electrons between the atoms, as in an electride, count as an atom's unless the density has a maximum there."], "structure": {"cell": {"a": 12.85, "b": 4.558, "c": 12.093, "beta": 118.59}, "sites": [["Ba", "4i", 0.0002, 0, 0.3448], ["Ba", "4i", 0.1992, 0, 0.1143], ["Zn", "4i", 0.304, 0, 0.4457], ["Zn", "4i", 0.4957, 0, 0.8845], ["Al", "4i", 0.2911, 0, 0.6591]], "relaxed_in": "r²SCAN", "starting_structure": "a calculated one from the Alexandria database"}, "values": {"mean_charges_e": {"Ba": 1.07, "Zn": -1.03, "Al": -0.09}, "charges_of_unlike_sites_e": {"Ba1": 1.11, "Ba2": 1.04}, "mean_basin_volumes_Å3": {"Ba": 32.9, "Zn": 32.6, "Al": 24.4}}, "ground_state": {"method": "r²SCAN", "program": "our DFT code", "energy_above_hull_meV_per_atom": 44, "magnetic_order": "none"}, "run_times": {"this_property": ["Our DFT code, r²SCAN single point with Bader charges (10 atoms, 300 k-points): 18 s on 16 vCPUs (AMD EPYC)."]}}